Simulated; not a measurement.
{"formula": "Y5Sn3", "space_group": "I4/mcm", "property": "electric field gradients and quadrupole couplings", "method": {"name": "r²SCAN", "program": "dft", "known_error": "In our tests on 74 crystals, none a known magnet or with a U, 83 quadrupole couplings lay typically 10% from the measured ones, but small ones can be far off, and in four salts with nearly degenerate d orbitals Fe's Mössbauer splittings were mostly 1.6 to 3 times too large."}, "notes": ["The gradients are for atoms at rest. Vzz is the tensor's principal value of largest size. A site's number counts its element's sites in the structure's order.", "Spin–orbit coupling is left out, which can move the gradients at and beside Sn. In our tests it moved some heavy elements' by next to nothing, and Bi's in Bi₂Se₃ by over half.", "The gradients are those of the magnetic state, whose order, uneven filling of the orbitals or slight distortion can give a site a gradient or an asymmetry that the structure's symmetry forbids. Where it makes a site's atoms differ, the largest is given.", "The remaining notes are on the crystal's structure and ground state.", "r²SCAN can give a metal moments that are too large, or that the real one lacks, and can choose the wrong order."], "caution": "Some of these results are doubtful; see the notes after them.", "structure": {"cell": {"a": 12.03, "c": 6.253}, "sites": [["Y", "4b", 0, 0.5, 0.25], ["Y", "16k", 0.0803, 0.2169, 0], ["Sn", "4a", 0, 0, 0.25], ["Sn", "8h", 0.1609, 0.6609, 0]], "relaxed_in": "r²SCAN", "starting_structure": "a guess, made by putting other elements into another crystal's structure, and relaxing or resizing it with learned potentials"}, "values": {"sites": {"Y1": {"Vzz_1e21_V_per_m2": 4.33, "asymmetry": 0.0}, "Y2": {"Vzz_1e21_V_per_m2": 3.27, "asymmetry": 0.37}, "Sn1": {"Vzz_1e21_V_per_m2": 19.8, "asymmetry": 0.0, "Vzz_axis": "along c (towards a neighbouring Sn)"}, "Sn2": {"Vzz_1e21_V_per_m2": -11.2, "asymmetry": 0.91, "Vzz_axis": "at right angles to c"}}}, "ground_state": {"method": "r²SCAN", "program": "dft", "energy_above_hull_meV_per_atom": 48, "magnetic_order": "ferromagnetic"}, "notes_on_the_results": {"notes": ["By Löwdin's projections, Sn1's p orbital along the axis of Vzz holds 0.85 electrons, and the two across it 1.17 each on average; Sn2's p orbital along the axis of Vzz holds 1.16 electrons, and the two across it 1.10 each on average. These counts move charge from anions to cations, so they compare only between sites with like neighbours, and to about 0.03 electron. In our tests such counts followed large changes of a gradient, but not always those of about 10%.", "At Y1 and Y2, a coarser mesh of k-points may change the gradient by up to a quarter, or by 0.04 × 10²¹ V/m² where it is small.", "Where the asymmetry is near 1, Vzz's sign and axis say little.", "The remaining notes are on the crystal's structure and ground state.", "The crystal lies 48 meV per atom above another structure of this formula, a measured one (COD 1527516) in space group P6_3/mcm."]}, "run_times": {"this_property": ["r²SCAN single point with electric field gradients, 2 runs (16 atoms, spin-polarised): 46 s (192 k-points) and 1.8 min (500 k-points) on 16 vCPUs (Intel Xeon).", "r²SCAN single point (16 atoms, 192 k-points, spin-polarised): 62 s on 16 vCPUs (Intel Xeon).", "Together these used 58 vCPU-minutes."]}}